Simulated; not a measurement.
{"formula": "Na2RhF6", "space_group": "P4_2/mnm", "property": "relaxed structure and formation energy", "method": {"name": "r²SCAN", "program": "dft", "known_error": "On oxides and halides in our tests, it missed measured formation enthalpies by 0.07 eV per atom and volumes by 1% on average. Its competing phases and elements may have used any of our builds. Put on one zero, their energies agreed within 0.13 meV per atom in nine of ten, but about one magnetic run in fifty ended in another state."}, "notes": ["A learned potential took the relaxation's first steps, and DFT finished it. No distortion of lower symmetry was looked for, except any that an order of spins or orbitals brings, so the crystal may be unstable against one.", "The hull is built from a list of measured and predicted phases of these elements, in the same method. Most of those were relaxed by a learned potential and then loosely by DFT, which in a few left the potential's cell as it was.", "In our tests the cohesive energies of 22 transition metals missed by 0.4 eV per atom on average, and a compound carries its elements' errors in proportion.", "A label such as F1 counts that element's sites, in the structure's order.", "The formation energy is relative to bcc Na, fcc Rh and F₂ molecules.", "Its gap is called direct or indirect in the zone of the magnetic cell, which is twice as large as the crystal's primitive cell and folds its bands.", "The calculation leaves out spin–orbit coupling, which is strong on Rh, and can change or remove the moments, and with them the order and any gap.", "r²SCAN can choose the wrong magnetic order, or give one to a crystal that really has none."], "caution": "Some of these results are doubtful; see the notes after them.", "values": {"formation_energy_eV_per_atom": -2.378, "energy_above_hull_meV_per_atom": 0, "cohesive_energy_eV_per_atom": 3.81, "band_gap_eV": 0.53, "gap_is_direct": false, "least_direct_gap_eV": 0.55, "density_g_per_cm3": 3.53, "volume_Å3_per_atom": 13.73, "magnetic_order": "antiferromagnetic", "kind_of_order_is_decided_in_this_method": false, "net_moment_μB_per_formula_unit": 0.0, "dimensions_of_bonding": 3, "is_polar": false, "nearest_neighbours_Å": {"Rh–F": 1.9, "Na–F": 2.23}, "neighbours": {"Na": "6 F (2 at 2.23, 2 at 2.30 and 2 at 2.32 Å) [NaF₆ octahedron, angles 69 to 101°]", "Rh": "6 F (2 at 1.90 and 4 at 1.93 Å) [RhF₆ octahedron, angles 85 to 95°]", "F1": "1 Rh at 1.90 Å and 2 Na at 2.32 Å", "F2": "1 Rh at 1.93 Å and 2 Na at 2.23 and 2.30 Å"}, "shortest_distances_of_other_pairs_Å": {"Na–Na": 3.31, "Na–Rh": 3.33}, "lowest_mixture_of_other_formulas": [{"formula": "Na3RhF6", "space_group": "P2_1/c", "share_of_atoms": 0.556, "formation_energy_eV_per_atom": -2.582, "structure_is_by_analogy": true}, {"formula": "NaRhF6", "space_group": "R-3", "share_of_atoms": 0.444, "formation_energy_eV_per_atom": -2.001, "structure_is_by_analogy": true}], "energy_above_that_mixture_meV_per_atom": -55}, "structure": {"cell": {"a": 4.981, "c": 9.961}, "sites": [["Na", "4e", 0, 0, 0.3338], ["Rh", "2a", 0, 0, 0], ["F", "4f", 0.27, 0.27, 0], ["F", "8j", 0.3152, 0.3152, 0.3571]], "relaxed_in": "r²SCAN", "before_relaxation": {"source": "a calculated one from the Alexandria database", "space_group": "P4_2/mnm", "cell": {"a": 5.087, "c": 10.135}, "sites": [["Na", "4e", 0, 0, 0.3346], ["Rh", "2a", 0, 0, 0], ["F", "4f", 0.2696, 0.2696, 0], ["F", "8j", 0.3162, 0.3162, 0.3571]]}}, "notes_on_the_results": {"notes": ["The lowest orders that were compared lie within 1 meV per magnetic atom of each other, so in this method the crystal would order only below about 10 K, if at all, unless other pairs of spins couple more strongly.", "Through its 6 F, Na shares edges with 1 Na and 1 Rh, and corners with 4 Na (Na–F–Na 118°) and 4 Rh. Through its 6 F, Rh shares edges with 2 Na, and corners with 8 Na.", "Learned potentials relaxed some other structures of this formula and put them higher, and DFT didn't calculate them. The nearest is in space group P-3m1, and is estimated to lie about 80 meV per atom higher.", "The relaxed crystal is itself among the listed phases, one built by analogy with a form of Li₂RhF₆.", "The magnetic order is undecided, since the lowest states are too close to rank with confidence.", "The gap depends on the order: in r²SCAN and on the same k-points, another state, with a net moment of 1.0 μB per formula unit, has a gap that is 0.15 eV narrower.", "Without a U, the gap in r²SCAN of a compound with moments on an open d shell can be several times too narrow."]}, "run_times": {"relaxation_and_ground_state": ["The learned potential PET-MAD, first guess at the structure, which DFT may not use (18 atoms): 11 s on 4 vCPUs (AMD EPYC).", "r²SCAN single point, 5 runs (18 atoms): from 5 s (75 k-points, light settings) to 22 s (75 k-points, spin-polarised) on 4 vCPUs, summing to 55 s.", "r²SCAN single point, 6 runs (spin-polarised): from 7 s to 15 s (both of those: 36 atoms, 32 k-points, light settings) on 16 vCPUs, summing to 71 s.", "r²SCAN relaxation (18 atoms, 64 k-points, spin-polarised, 6 steps): 7 s on 16 vCPUs (Intel Xeon).", "r²SCAN single point with band energies, 2 runs (36 atoms, 96 k-points, spin-polarised): 29 s (bands at 64 k-points) and 33 s (bands at 19 k-points) on 16 vCPUs (Intel Xeon).", "Together these used 42 vCPU-minutes."]}}